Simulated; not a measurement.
{"formula": "Cs2MnSnS4", "space_group": "Fddd", "property": "Mössbauer parameters", "of": {"nucleus": "119Sn"}, "method": {"name": "r²SCAN+rVV10", "program": "dft", "known_error": "In our tests its isomer shifts missed 27 measured ones by 0.12 mm/s on average, and its splittings were typically a quarter off, and too large for tin(II)."}, "notes": ["The parameters are for atoms at rest. Velocities are for the γ ray of 23.87 keV. The splitting has the sign of eQVzz, for the excited level's tabulated quadrupole moment Q of −132 mb (Stone, IAEA, INDC(NDS)-0833, 2021).", "The hyperfine field rests on the calculated magnetic order, leaves out its orbital and dipolar parts, and isn't given as a value. At Sb in Pd₂MnSb it was 15% too large (Phys. Rev. C 13, OSTI 7362589).", "The isomer shift is against CaSnO₃ or SnO₂, from the density at the nucleus by a straight line that is fitted to the measured shifts of 27 sites. How well it ranks similar crystals hasn't been tested.", "Spin–orbit coupling is left out, which can move the gradients at and beside Sn. In our tests it moved some heavy elements' by next to nothing, and Bi's in Bi₂Se₃ by over half.", "The gradients are those of the magnetic state, whose order, uneven filling of the orbitals or slight distortion can give a site a gradient or an asymmetry that the structure's symmetry forbids.", "The remaining notes are on the crystal's structure and ground state.", "Without a U, the gap in r²SCAN+rVV10 of a compound with moments on an open d shell can be several times too narrow.", "r²SCAN+rVV10 can choose the wrong magnetic order, or give one to a crystal that really has none."], "structure": {"origin_choice": 2, "cell": {"a": 6.132, "b": 13.853, "c": 24.158}, "sites": [["Cs", "16g", 0.125, 0.125, 0.4457], ["Mn", "8a", 0.125, 0.125, 0.125], ["Sn", "8b", 0.125, 0.125, 0.625], ["S", "32h", 0.1197, 0.2791, 0.9295]], "relaxed_in": "r²SCAN+rVV10", "starting_structure": "a calculated one from the Alexandria database"}, "values": {"sites": {"Sn": {"isomer_shift_mm_per_s": 1.25, "quadrupole_splitting_mm_per_s": 0.24, "Vzz_1e21_V_per_m2": -2.72, "asymmetry": 0.59, "Vzz_axis": "along a", "contact_hyperfine_field_T": null}}}, "ground_state": {"method": "r²SCAN+rVV10", "program": "dft", "energy_above_hull_meV_per_atom": 18, "magnetic_order": "antiferromagnetic"}, "notes_on_the_results": {"notes": ["At Sn the calculation gives a contact hyperfine field of size 0.2 T.", "By Löwdin's projections, Sn's valence shell holds 1.13 s and 2.09 p electrons, of which the p orbital along the axis of Vzz holds 0.72 electrons, and the two across it 0.68 each on average. These counts move charge from anions to cations, so they compare only between sites with like neighbours, and to about 0.03 electron. In our tests an imbalance of under 0.2 electron followed the gradient poorly. In a few test crystals an s electron was worth about +3.6 mm/s of shift, and a p electron −0.4."]}, "run_times": {"this_property": ["r²SCAN+rVV10 single point with electric field gradients (32 atoms, 48 k-points, spin-polarised): 81 s on 16 vCPUs (Intel Xeon).", "r²SCAN+rVV10 single point (32 atoms, 48 k-points, spin-polarised): 91 s on 16 vCPUs (Intel Xeon).", "Together these used 46 vCPU-minutes."]}}